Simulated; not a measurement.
{"formula": "Y3Ag2Al7", "space_group": "R-3m", "property": "dilute substitutional solute", "of": {"solute": "Nb"}, "method": {"name": "r²SCAN supercell, relaxed in a fixed cell and corrected for its strain", "program": "dft", "known_error": "In pure non-magnetic metals, plain r²SCAN missed 22 measured heats of solution by 0.13 eV on average and up to 0.5, 32 changes of volume by 0.6 Å³ and up to 3.8, with transition metals' the worst, and 18 bindings with a vacancy by 0.07 eV and up to 0.2, and all three heats at saturation were 0.3 to 0.7 eV too high; no compound was checked."}, "notes": ["One atom of Nb took the place of one of Y or Al or Ag in a supercell of 48 atoms that repeats every 10.8 Å, and the atoms were relaxed in the fixed cell. Each of five unlike sites was calculated.", "An element's sites are numbered in the order in which the structure lists them."], "caution": "Some of these results are doubtful; see the notes after them.", "values": {"replaces": "Y", "site": ["Y", "6c", 0, 0, 0.1423], "heat_of_solution_from_its_element_eV": -0.71, "chemical_potential_of_the_replaced_atom_for_that_heat_from_its_element_eV": -1.92, "heat_of_solution_at_saturation_eV": 0.96, "change_of_volume_Å3_per_solute_atom": -15.3}, "structure": {"cell": {"a": 5.536, "c": 26.249}, "sites": [["Y", "3a", 0, 0, 0], ["Y", "6c", 0, 0, 0.1423], ["Ag", "6c", 0, 0, 0.3356], ["Al", "3b", 0, 0, 0.5], ["Al", "18h", 0.1631, 0.8369, 0.2501]], "relaxed_in": "r²SCAN", "starting_structure": "a calculated one from the Materials Cloud three-dimensional crystals database, as copied in the data set Massive Atomic Diversity"}, "ground_state": {"method": "r²SCAN", "program": "dft", "energy_above_hull_meV_per_atom": 0, "magnetic_order": "none"}, "notes_on_the_results": {"notes": ["Its heat of solution on Y2 is −0.71 eV, counted from bcc Nb (space group Im-3m), so dissolving it gives off heat. That is for the growth of the host that favours the solute most, with a chemical potential, counted from the element at 0 K, of −1.92 eV for Y, in equilibrium with elemental Al and solid YAg₂Al₃ (structure by analogy). The heat would be 0.77 eV on Al1, 1.25 eV on Ag, 1.28 eV on Y1 and 1.51 eV on Al2, in the growth that favours each. So those differences needn't be site preferences. The Nb prefers the site of Y2 to that of Al1 by 1.91 eV where the host is grown poorest in Y, the site of Y2 to that of Al1 by 0.42 eV where it is poorest in Al, and the site of Y2 to that of Al1 by 1.34 eV where it is poorest in Ag. At saturation the heat on Y2 is 0.96 eV, with chemical potentials, counted from the elements at 0 K, of −0.62 eV for Nb and −0.87 eV for Y, in equilibrium with solid YAl₂ from the Materials Project, solid NbAl₃ from the Materials Project and solid Y₂Ag₄Al₃ from our own calculations. That heat depends on how stable solid Y₂Ag₄Al₃ really is, for which only a predicted structure was used. The higher the heat at saturation, the less dissolves.", "With the Nb on Y2, relaxing moves the nearest atoms: 12 Al by 0.06 Å inwards on average; 4 Y by 0.08 Å inwards on average. The Nb stays on the site, and as nearest neighbours has 12 Al at 3.08 to 3.22 Å and 4 Y at 3.39 to 3.60 Å. By the cell's stress and the host's bulk modulus, each atom of Nb would shrink the crystal by 15.3 Å³, or 79% of a mean atom's volume. For the fixed cell's strain, 0.05 eV has been taken off its energy there. For a large misfit, larger cells changed the heats by up to 0.2 eV in our three tests, and may change them by more. The Nb has next to no moment.", "On Al1 the Nb would change the volume by +7.7 Å³, has a moment of 0.32 μB, and has 6 Al at 2.72 Å and 6 Y at 3.26 Å. On Ag it would change the volume by +5.5 Å³, has next to no moment, and has 6 Al at 2.68 to 2.73 Å, 3 Ag at 3.16 Å and 3 Y at 3.22 Å. On Y1 it would change the volume by −7.3 Å³, ends 0.72 Å off the site, has next to no moment, and has 1 Y at 3.06 Å, 6 Al at 3.09 Å and 6 Ag at 3.13 to 3.17 Å. On Al2 it would change the volume by +8.3 Å³, has a moment of 0.46 μB, and has 5 Al at 2.69 to 2.77 Å, 2 Ag at 2.83 to 2.88 Å and 3 Y at 3.15 to 3.19 Å.", "No site between the atoms was calculated. Each cell was relaxed again after the Nb had been pushed 0.3 Å off its place, so that no symmetry could hold it. That lowered the cell's energy by 0.24 eV for the lone Nb on Y1, and the results above are for that form. A lower form may still have been missed. Zero-point motion and the entropy of vibrations are left out."]}, "run_times": {"this_property": ["Choice of a supercell: 3 s on 16 vCPUs (AMD EPYC).", "r²SCAN single point (12 atoms, 784 k-points): 12 s on 16 vCPUs (AMD EPYC).", "r²SCAN single point, 14 runs: from 7 s (12 atoms, 784 k-points) to 7.0 min (48 atoms, 196 k-points, spin-polarised) on 16 vCPUs (AMD EPYC), summing to 17 min.", "r²SCAN relaxation in a fixed cell, 18 runs (48 atoms, 16 k-points): from 12 s (5 steps) to 99 s (spin-polarised, 4 steps) on 16 vCPUs (AMD EPYC), summing to 10 min.", "Together these used 7.2 vCPU-hours.", "Its runs, timed or not, include those on the perfect crystal, but not any shared ones behind its elements' energies and its competing phases."]}}